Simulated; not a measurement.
{"formula": "ZnGa2Te4", "space_group": "I-42m", "property": "phonon spectrum", "method": {"name": "harmonic phonons by finite displacements in r²SCAN+rVV10", "program": "The DFT code for the forces and phonopy 4.13 for the interpolation, with our own scripts for the force constants and sums", "known_error": "In our tests of r²SCAN on insulators without moments, the highest optical frequency at Γ, without any longitudinal shift, was typically 1.3% from the measured one (91 crystals) and the entropy at 298 K 1.2% (62), with nine in ten within about 6 and 4%, but one soft polar mode was 30% too low."}, "notes": ["The force constants are from frozen waves at 4 distinct wavevectors, on a superlattice that is at least 11 Å across.", "The LO–TO splitting is from Born charges and ε∞ found by perturbation theory with r²SCAN.", "The optical frequencies at Γ are without the shift of the longitudinal modes.", "The sums over the modes are given whether or not the crystal survives to each temperature, and leave out anharmonicity and thermal expansion.", "An instability between the calculated wavevectors could be missed, as could a weak one to a uniform strain.", "The Debye temperature is that of a Debye spectrum with the same mean frequency, and can lie far from the usual one, which rests on the sound waves.", "The dispersion's lines are in the reciprocal axes of the conventional cell, and run from Γ up to the wave that doubles the primitive cell. A point with * is interpolated, which is least sure for the lowest branches, and can make a real mode imaginary. At ζ = 0 the longitudinal modes have their shift for that direction.", "Wavevectors q are in the reciprocal axes of the conventional cell.", "The values leave out spin–orbit coupling.", "The remaining notes are on the crystal's structure and ground state.", "Without spin–orbit coupling, a narrow gap in r²SCAN+rVV10 of a compound of Sb, Te, Hg or Tl can be too wide as well as too narrow.", "With spin–orbit coupling a gap in r²SCAN+rVV10 is usually too narrow, so it needn't be nearer the real one than the gap without."], "caution": "The crystal's structure or ground state is in some doubt; see the notes after the results.", "structure": {"cell": {"a": 5.905, "c": 12.02}, "sites": [["Zn", "2a", 0, 0, 0], ["Ga", "4d", 0, 0.5, 0.25], ["Te", "8i", 0.232, 0.232, 0.3836]], "relaxed_in": "r²SCAN+rVV10", "starting_structure": "a calculated one from the Alexandria database"}, "values": {"has_imaginary_modes": false, "highest_frequency_cm-1": 243, "optical_frequencies_at_gamma_cm-1": [59, 59, 76, 83, 83, 89, 109, 134, 145, 164, 181, 181, 188, 188, 194, 194, 202, 231], "highest_longitudinal_frequency_at_gamma_cm-1": 243, "frequencies_at_zone_boundary_cm-1": {"q = (1/2, 1/2, 0)": [35, 40, 42, 50, 54, 56, 70, 85, 96, 128, 136, 141, 167, 183, 183, 187, 190, 193, 205, 216, 221], "q = (1/2, 0, 1/2)": [43, 53, 60, 64, 69, 72, 78, 85, 88, 111, 120, 131, 160, 185, 186, 191, 193, 201, 204, 208, 210], "q = (0, 0, 1)": [45, 45, 50, 50, 57, 67, 74, 74, 74, 117, 132, 145, 173, 180, 180, 184, 184, 196, 208, 208, 243]}, "dispersion_cm-1": {"(ζ, 0, 0)": {"ζ = 0": [0, 0, 0, 59, 60, 76, 83, 83, 89, 109, 134, 145, 164, 181, 181, 188, 193, 194, 202, 213, 232], "ζ = 1/4*": [28, 34, 42, 65, 68, 70, 75, 82, 91, 109, 130, 138, 161, 183, 184, 188, 196, 196, 201, 211, 222], "ζ = 1/2*": [47, 50, 54, 64, 72, 78, 80, 81, 85, 112, 122, 129, 160, 185, 186, 190, 197, 198, 205, 207, 210], "ζ = 3/4*": [47, 52, 56, 59, 60, 71, 73, 80, 81, 117, 125, 136, 166, 183, 184, 190, 191, 195, 203, 208, 230], "ζ = 1": [45, 45, 50, 50, 57, 67, 74, 74, 74, 117, 132, 145, 173, 180, 180, 184, 184, 196, 208, 208, 243]}, "(ζ, ζ, 0)": {"ζ = 0": [0, 0, 0, 59, 60, 76, 83, 83, 89, 109, 134, 145, 164, 181, 181, 188, 193, 194, 202, 213, 232], "ζ = 1/8*": [16, 22, 35, 60, 68, 71, 77, 83, 90, 109, 133, 142, 163, 181, 183, 188, 195, 195, 201, 212, 227], "ζ = 1/4*": [29, 44, 56, 58, 62, 68, 74, 78, 89, 114, 133, 137, 162, 182, 185, 188, 197, 198, 202, 208, 219], "ζ = 3/8*": [36, 47, 51, 54, 57, 59, 64, 85, 93, 122, 136, 138, 165, 183, 184, 188, 193, 197, 205, 211, 219], "ζ = 1/2": [35, 40, 42, 50, 54, 56, 70, 85, 96, 128, 136, 141, 167, 183, 183, 187, 190, 193, 205, 216, 221]}, "(0, 0, ζ)": {"ζ = 0": [0, 0, 0, 59, 59, 76, 83, 83, 92, 109, 134, 145, 172, 181, 181, 188, 188, 194, 194, 202, 243], "ζ = 1/4*": [14, 14, 23, 59, 59, 74, 82, 82, 89, 111, 136, 143, 172, 181, 181, 187, 187, 196, 196, 201, 243], "ζ = 1/2*": [28, 28, 43, 58, 58, 67, 78, 78, 83, 115, 138, 140, 172, 181, 181, 186, 186, 199, 201, 201, 243], "ζ = 3/4*": [39, 39, 54, 54, 60, 60, 75, 75, 78, 117, 133, 143, 173, 181, 181, 185, 185, 197, 206, 206, 243], "ζ = 1": [45, 45, 50, 50, 57, 67, 74, 74, 74, 117, 132, 145, 173, 180, 180, 184, 184, 196, 208, 208, 243]}}, "density_of_states": {"bin_width_cm-1": 20, "percent_of_modes": [0, 3, 14, 17, 7, 4, 10, 1, 5, 23, 13, 2, 0]}, "mean_frequency_cm-1": 128, "mean_frequency_by_element_cm-1": {"Zn": 139, "Ga": 161, "Te": 109}, "debye_temperature_of_the_mean_frequency_K": 246, "widest_gap_cm-1": 15, "branch_groups": [{"branches": 12, "range_cm-1": [0, 145], "kinetic_energy_percent": {"Te": 76, "Ga": 15}}, {"branches": 1, "range_cm-1": [160, 173], "kinetic_energy_percent": {"Zn": 54, "Te": 45}}, {"branches": 8, "range_cm-1": [181, 243], "kinetic_energy_percent": {"Ga": 52, "Te": 31, "Zn": 17}}], "zero_point_energy_meV_per_atom": 23.8, "vibrational_free_energy_meV_per_atom": {"50 K": 23, "100 K": 16, "200 K": -10, "298 K": -47, "600 K": -205, "1000 K": -475}, "vibrational_entropy_J_per_K_mol_atoms": {"50 K": 6.9, "100 K": 17.1, "200 K": 31.7, "298 K": 41.1, "600 K": 58.2, "1000 K": 70.8}, "isochoric_heat_capacity_J_per_K_mol_atoms": {"50 K": 10.7, "100 K": 18.5, "200 K": 22.9, "298 K": 24.0, "600 K": 24.7, "1000 K": 24.9}, "isochoric_specific_heat_at_298_K_J_per_g_K": 0.235, "mean_on_site_force_constant_N_per_m": {"Zn": 87, "Ga": 123, "Te": 112}, "rms_displacement_along_one_axis_at_298_K_Å": {"Zn": 0.125, "Ga": 0.111, "Te": 0.108}, "rms_displacement_along_one_axis_at_0_K_Å": {"Zn": 0.05, "Ga": 0.046, "Te": 0.04}, "rms_displacement_by_axis_at_298_K_Å": {"Zn": {"c": 0.121, "perpendicular to c": 0.127}, "Ga": {"c": 0.114, "perpendicular to c": 0.109}, "Te": {"c": 0.105, "perpendicular to c": 0.109}}}, "measured": ["Measured on ZnGa2Te4 (phase not stated): heat capacity 174.8 J/(mol K) (300 K, smoothed values)."], "ground_state": {"method": "r²SCAN+rVV10", "program": "dft", "energy_above_hull_meV_per_atom": 7, "magnetic_order": "none"}, "notes_on_the_results": {"notes": ["The zone's boundary is listed only where a wave doubles the cell. The softest mode there has 68% of its kinetic energy on Te, 16% on Zn and 16% on Ga. Zn moves furthest.", "The remaining notes are on the crystal's structure and ground state.", "The crystal lies 7 meV per atom above another structure of this formula, one from the Materials Project in space group I-4."]}, "run_times": {"this_property": ["r²SCAN+rVV10 single point (7 atoms, 256 k-points): 34 s on 4 vCPUs (Intel Xeon).", "r²SCAN+rVV10 single point, 29 runs: from 18 s (7 atoms, 256 k-points) to 76 s (14 atoms, 128 k-points) on 16 vCPUs, summing to 19 min.", "r²SCAN DFPT permittivity and Born charges with their ground state (7 atoms, 147 k-points, 9×9×9 k-mesh for the density and further k-points of its own for the field's response): 2.2 min on 16 vCPUs (Intel Xeon).", "phonopy, phonon spectrum and thermal properties from given force constants (7 atoms): 2 s on 4 vCPUs (AMD EPYC).", "phonopy, phonon density of states from given force constants (7 atoms): 2 s on 4 vCPUs (AMD EPYC).", "phonopy, phonon dispersion from given force constants (7 atoms): 2 s on 4 vCPUs (AMD EPYC).", "Together these used 5.6 vCPU-hours."]}}